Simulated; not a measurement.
{"formula": "AlTe", "space_group": "P-3m1", "property": "band gap under pressure", "method": {"name": "r²SCAN+rVV10, from cells of slightly less and more volume with the shape and atoms relaxed, at 0 K", "program": "dft", "known_error": "In our tests of r²SCAN on nine mostly stiff crystals without moments, the gap's dE/d ln V was on average 1.0 eV from the measured one and its dE/dP 7 meV per GPa, though a soft crystal's error per GPa can be many times that."}, "notes": ["Its molecules, chains or layers are only weakly bound to one another, so the modulus, and any slope per GPa, is rough.", "The slopes leave out spin–orbit coupling, which can change them.", "The remaining notes are on the crystal's structure and ground state.", "Without spin–orbit coupling, a narrow gap in r²SCAN+rVV10 of a compound of Sb, Te, Hg or Tl can be too wide as well as too narrow."], "values": {"gap_slope_with_pressure_meV_per_GPa": -322, "gap_slope_with_log_volume_eV": 6.67, "least_direct_gap_slope_with_log_volume_eV": 1.32, "hydrostatic_bulk_modulus_GPa": 20.7}, "structure": {"cell": {"a": 4.101, "c": 8.633}, "sites": [["Al", "2c", 0, 0, 0.1476], ["Te", "2d", "1/3", "2/3", 0.2928]], "relaxed_in": "r²SCAN+rVV10", "starting_structure": "a calculated one from the Alexandria database"}, "ground_state": {"method": "r²SCAN+rVV10", "program": "dft", "energy_above_hull_meV_per_atom": 6, "band_gap_eV": 1.13, "band_gap_with_spin_orbit_eV": 1.06, "magnetic_order": "none"}, "notes_on_the_results": {"notes": ["With 2% less and more volume (steps of 0.02 in ln V), and the shape and atoms relaxed, the pressure changes by +0.46 and −0.37 GPa, which is a bulk modulus of 20.7 GPa. Each 1% of volume changes a by 0.14% and c by 0.72%.", "The r²SCAN+rVV10 gap changes by −138 meV when squeezed and by +129 meV when stretched, so dE/d ln V is 6.67 eV and dE/dP is −322.0 meV per GPa.", "The least direct gap changes by −30 meV when squeezed and by +23 meV when stretched, so its dE/d ln V is 1.32 eV and its dE/dP is −63.9 meV per GPa.", "The remaining notes are on the crystal's structure and ground state.", "The crystal's relaxation began in space group C2/m with 4 atoms in the primitive cell, and ended within 0.03 Å of the higher symmetry of space group P-3m1."]}, "run_times": {"this_property": ["r²SCAN+rVV10 relaxation in a fixed cell, 9 runs (4 atoms, 324 k-points): from 5 s to 15 s (both of those: 4 steps) on 16 vCPUs, summing to 80 s.", "r²SCAN+rVV10 single point with band energies, 3 runs (4 atoms, 72 k-points, bands at 65 k-points): 8 to 12 s each on 4 vCPUs (Intel Xeon), summing to 31 s.", "Together these used 23 vCPU-minutes."]}}